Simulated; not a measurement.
{"title": "On FeF₃(01-12) at its fivefold site, one Fe atom takes 2 acac in exchange for the surface's halide", "sort": "ligand exchange", "process": "A model of a step in thermal atomic layer etching. Materials and reagents are varied systematically, so this pair needn't be a known or workable etch.", "surface": "FeF₃(01-12) at its fivefold site. The reacting atom is one of the top Fe atoms, chosen for its low coordination. It starts with 5 F as neighbours, of which no F is terminal.", "notation": "Each energy is that of its equation's right side less the left, so it's negative where energy is released. What isn't in square brackets is a gas. acac is acetylacetonate.", "series": [{"series": "On fluorides and fluorinated surfaces, a metal atom takes 2 acac in exchange for the surface's halide", "what_changes": "the surface", "here": "FeF₃(01-12) at its fivefold site"}, {"series": "On the fivefold site of the (01-12) face of a trifluoride of corner-sharing octahedra, a metal atom takes 2 acac in exchange for the surface's halide", "what_changes": "the compound", "here": "FeF₃"}, {"series": "On FeF₃(01-12) at its fivefold site, one Fe atom takes 2 of an anionic ligand in exchange for the surface's halide", "what_changes": "the ligand", "here": "acac"}, {"series": "On FeF₃(01-12) at its fivefold site, one Fe atom takes one acac after another", "what_changes": "their number", "here": 2}], "method": {"slab": "The slab was cut from the crystal, at r²SCAN+rVV10's lattice, as a stoichiometric and nonpolar one whose ending the learned potential PET-MAD chose. Both its sides were relaxed in r²SCAN+rVV10 before its lowest atoms were held. Its ions start in high spin, in an antiferromagnetic order. The searches for lower electronic states keep that order, and no Hubbard U is used. For this record DFT relaxed all but the 35 held atoms of the slab's 120 (Fe₃₀F₉₀), in a periodic cell of 11.30 by 11.76 Å at 87° (1.33 nm²) that is 30 Å high.", "dft": "Plane-wave PAW DFT in our DFT code, with a cutoff of 570 eV (around which the plane waves fade out), the Γ point alone, Gaussian smearing of 0.02 eV and a dipole correction. Each gas is one molecule in a box, at the same cutoff. Structures were converged on r²SCAN+rVV10's own forces, to 0.03 eV/Å unless a doubt says otherwise, by our optimiser, in which a learned potential only chooses the next point. Each energy is then a single point with a search for lower electronic states, magnetic ones included. The values in HSE06-D3(BJ), rev-vdW-DF2, RPBE and ωB97M-V are such single points on r²SCAN+rVV10's structures, and not those methods' own minima or saddles. RPBE has no dispersion term, so can put a state that dispersion binds, as it does a large adsorbed molecule, far too high.", "search": "Each changed surface was searched with the potential PET-MAD-S 1.6, learned from r²SCAN without spin, with D3(BJ) added, in 144 to 480 relaxations from random starts, short hot dynamics, ligands placed anew and hops of anions. That potential was shown Ga in place of Fe. The lowest forms were then annealed and ranked again by a second learned potential, for further starts. Only forms in which every ligand is whole and bonded to the reacting atom, and no other metal atom has moved by over 1.6 Å, were counted. Those counts include a deeper search, from new starts and with more moves of anions, for the surface with 2 acac on its Fe atom and 2 F fewer and the surface without its Fe atom and 3 F. For the surface without its Fe atom and 3 F, with its other metal atoms free to change sites, DFT also relaxed a form that was found from another start. The vacancy was also searched without the limit on moves. More starts were then made from these states' forms and their relatives' (with other ligands, or more or fewer, on this slab or a like one), and most were first relaxed and ranked with a second learned potential. Such a start led DFT to the given form of [the surface with 2 acac on its Fe atom and 2 F fewer]. This record's counts and times leave out that ranking, and the starts that weren't kept. Molecules' shapes and spins were searched with the learned potential OrbMol-v2. DFT relaxed the lowest one or few of each, and its own lowest is given. A lower form may exist.", "crystal": "The bulk crystal is FeF₃ in the space group R-3c, relaxed in r²SCAN+rVV10, with a 5×5×5 mesh of k-points. It starts as an antiferromagnet, and its largest moment in μB ends at 4.3 in HSE06-D3(BJ), 4.0 in RPBE, 4.0 in rev-vdW-DF2, 4.2 in r²SCAN+rVV10 and 4.3 in ωB97M-V."}, "known_errors": ["This sort missed our check against the temperatures at which chlorosilanes and TiCl₄ begin to etch fluoride powders, which tests only an order. Over 17 cases, the energy of an atom's whole removal from one flat face in r²SCAN+rVV10 put 28 of 38 like pairs (74%) in the measured order, where the mark was 75% and chance gives 50%. Those cases rest on seven slabs, and no other ligand or sort of surface was tested.", "A search with twice the effort and another seed led DFT to a form of one of the changed surfaces over 0.1 eV lower in 11 of 46 repeated cases (by up to 1.33 eV). Those repeats were made without any deeper search. On halides, slabs with 1.5 to 2.1 times the atoms changed 12 cases' energies by 0.076 eV on average (2.1% of their mean size), and by at most 0.22. VASP, on the same structures and where it found the same total moments, changed 26 cases' energies by 0.035 eV on average (1.3% of their mean size), and by at most 0.18. A finer k-mesh changed 24 cases' energies by 0.007 eV on average (0.2% of their mean size), and by at most 0.08.", "With two or more ligands on the atom, one search alone can miss a far lower form. ", "Molecules and crystals passed our check of the changes between like cases, against measured or tabulated enthalpies, which include the vibrations that these energies lack. r²SCAN+rVV10's mean errors, with their shares of the enthalpies' mean size, were 0.17 eV (5%) for 19 sublimations of halides, 0.10 eV (9%) for 13 gaseous dimers and adducts, 0.31 eV (33%) for 9 gas reactions that each exchange two to four F for Cl (half of it from InF₃ alone) and 0.33 eV (35%) for 4 reactions that form gaseous acetylacetonates. In the first two groups its values mostly lie above the enthalpies. On r²SCAN+rVV10's structures the four shares were 4, 8, 50 and 52% in HSE06-D3(BJ); 11, 10, 39 and 46% in rev-vdW-DF2; 43, 42, 41 and 53% in RPBE; 4, 5, 35 and 24% in ωB97M-V.", "Energies are electronic ones, extrapolated to no smearing, with no zero-point, thermal or entropy terms and no spin–orbit coupling. They hold for this slab and coverage, and the slab's size wasn't varied for this case.", "These are differences between minima. No barrier was calculated, nor any decomposition of the ligands, and each gas is the one written molecule, though some would condense or form larger ones."], "values": [{"quantity": "energy to take up the last ligand from its acid", "definition": "[the surface with 1 acac on its Fe atom and 1 F fewer] + Hacac → [the surface with 2 acac on its Fe atom and 2 F fewer] + HF", "eV": {"r²SCAN+rVV10": 0.18, "HSE06-D3(BJ)": 0.36, "rev-vdW-DF2": 0.39, "RPBE": 1.61}, "agreement": "The 3 methods with dispersion agree on the sign, and span 0.21 eV, or 117% of r²SCAN+rVV10's value. RPBE, without dispersion, has the same sign as r²SCAN+rVV10."}, {"quantity": "energy for the atom to leave with its ligands", "definition": "[the surface with 2 acac on its Fe atom and 2 F fewer] → [the surface without its Fe atom and 3 F] + FeF(acac)₂", "eV": {"r²SCAN+rVV10": 4.56, "HSE06-D3(BJ)": 3.58, "rev-vdW-DF2": 3.39, "RPBE": 0.21, "ωB97M-V": 4.58}, "agreement": "The 4 methods with dispersion agree on the sign, and span 1.19 eV, or 26% of r²SCAN+rVV10's value. RPBE, without dispersion, has the same sign as r²SCAN+rVV10."}, {"quantity": "energy for the atom to leave as its plain halide", "definition": "[the starting surface] → [the surface without its Fe atom and 3 F] + FeF₃", "eV": {"r²SCAN+rVV10": 4.95, "HSE06-D3(BJ)": 4.42, "rev-vdW-DF2": 3.95, "RPBE": 2.6, "ωB97M-V": 4.93}, "agreement": "The 4 methods with dispersion agree on the sign, and span 1.00 eV, or 20% of r²SCAN+rVV10's value. RPBE, without dispersion, has the same sign as r²SCAN+rVV10."}, {"quantity": "energy of the whole removal from this site", "definition": "[the starting surface] + 2 Hacac → [the surface without its Fe atom and 3 F] + FeF(acac)₂ + 2 HF", "eV": {"r²SCAN+rVV10": 3.67, "HSE06-D3(BJ)": 3.2, "rev-vdW-DF2": 2.93, "RPBE": 1.96, "ωB97M-V": 3.61}, "agreement": "The 4 methods with dispersion agree on the sign, and span 0.74 eV, or 20% of r²SCAN+rVV10's value. RPBE, without dispersion, has the same sign as r²SCAN+rVV10."}, {"quantity": "energy of the vacancy's healing", "definition": "[the surface without its Fe atom and 3 F] → [the surface without its Fe atom and 3 F, with its other metal atoms free to change sites]", "eV": {"r²SCAN+rVV10": -0.5, "HSE06-D3(BJ)": -0.43, "rev-vdW-DF2": -0.14, "RPBE": -0.06, "ωB97M-V": -0.69}, "agreement": "The 4 methods with dispersion agree on the sign, and span 0.55 eV, or 110% of r²SCAN+rVV10's value. RPBE, without dispersion, has the same sign as r²SCAN+rVV10."}, {"quantity": "energy of the whole removal from the bulk crystal", "definition": "[one Fe atom's share of the bulk crystal] + 2 Hacac → FeF(acac)₂ + 2 HF", "eV": {"r²SCAN+rVV10": 1.74, "HSE06-D3(BJ)": 1.42, "rev-vdW-DF2": 1.28, "RPBE": 0.67, "ωB97M-V": 1.66}, "agreement": "The 4 methods with dispersion agree on the sign, and span 0.46 eV, or 26% of r²SCAN+rVV10's value. RPBE, without dispersion, has the same sign as r²SCAN+rVV10."}, {"quantity": "energy to take up the last ligand from another reagent", "definition": "[the surface with 1 acac on its Fe atom and 1 F fewer] + Sn(acac)₂ → [the surface with 2 acac on its Fe atom and 2 F fewer] + SnF(acac)", "eV": {"r²SCAN+rVV10": -0.05, "HSE06-D3(BJ)": 0.13, "rev-vdW-DF2": 0.13, "RPBE": 1.05}, "agreement": "The 3 methods with dispersion disagree on the sign, and span 0.18 eV. RPBE, without dispersion, has the opposite sign to r²SCAN+rVV10."}, {"quantity": "energy of the whole removal from this site by that reagent", "definition": "[the starting surface] + 2 Sn(acac)₂ → [the surface without its Fe atom and 3 F] + FeF(acac)₂ + 2 SnF(acac)", "eV": {"r²SCAN+rVV10": 3.22, "HSE06-D3(BJ)": 2.74, "rev-vdW-DF2": 2.4, "RPBE": 0.83, "ωB97M-V": 3.31}, "agreement": "The 4 methods with dispersion agree on the sign, and span 0.91 eV, or 28% of r²SCAN+rVV10's value. RPBE, without dispersion, has the same sign as r²SCAN+rVV10."}], "notes": ["In the search for the surface with 2 acac on its Fe atom and 2 F fewer, the learned potential met a form 1.10 eV below the given one, in which a ligand was no longer bonded to the reacting atom, and which DFT didn't calculate. That form was passed over, so the state may be metastable.", "The energies of leaving and removal are to the vacancy at the atom's own site. Adding the energy of healing gives them once its neighbours have moved.", "HSE06-D3(BJ)'s values are less sure, since the program warned of the starting surface, the surface with 1 acac on its Fe atom and 1 F fewer, the surface with 2 acac on its Fe atom and 2 F fewer, the surface without its Fe atom and 3 F and the surface without its Fe atom and 3 F, with its other metal atoms free to change sites (dispersion reference change).", "D3's coefficients for Fe switch near these structures, by a step of about 0.12 eV for each such atom, so HSE06-D3(BJ)'s values, and any that build on them, are less sure."], "states": {"about": "All of these are r²SCAN+rVV10's, unless a key names another method. An atom's number is its place in the cell, and a bonded neighbour is any atom within about 1.3 times the sum of the covalent radii. Atoms' moments are Hirshfeld's. A slab's gap and edges are those of the whole thin slab at its k-points, surface states and underside included, so they aren't the material's own. Where a molecule has no bound empty level, its LUMO is a state of its box. The dipole is the whole cell's, and is positive where its positive end is on top. Numbers differ from state to state. Positions are those of the reacting atom, its ligands and their bonded neighbours, or of the atoms around a vacancy, with the vacuum along +z.", "each": [{"state": "the starting surface", "formula": "Fe₃₀F₉₀", "bonded_neighbours_Å": {"Fe23": "F95 1.85, F96 1.88, F100 1.89, F94 1.89, F97 1.89"}, "bonds_that_tie_it_to_the_surface_Å": {"Fe23": [1.85, 1.88, 1.89, 1.89, 1.89]}, "bader_charges_e": {"Fe23": 2.07}, "moments_muB": {"cell": 0.0, "Fe23": -4.18, "sizes on the other Fe": "4.14 to 4.19"}, "gap_eV": {"r²SCAN+rVV10": 2.09, "HSE06-D3(BJ)": 4.4}, "band_edges_from_the_vacuum_eV": {"r²SCAN+rVV10": {"highest_filled": -9.23, "lowest_empty": -7.14}, "HSE06-D3(BJ)": {"highest_filled": -10.86, "lowest_empty": -6.45}}, "dipole_e_Å": 0.0, "positions_Å": "Fe23 5.42 10.26 14.96; F94 7.09 11.12 14.83; F95 4.79 10.45 13.23; F96 3.95 9.32 15.68; F97 6.34 8.61 14.84; F100 4.75 11.85 15.72"}, {"state": "the surface with 1 acac on its Fe atom and 1 F fewer", "formula": "Fe₃₀C₅H₇O₂F₈₉", "other_starts_relaxed_by_dft_lie_higher_by_eV": [0.0, 0.33, 0.42], "bonded_neighbours_Å": {"Fe23": "O126 1.90, F97 1.93, F96 1.94, F100 1.94, F94 1.95, F95 1.96"}, "bonds_that_tie_it_to_the_surface_Å": {"Fe23": [1.93, 1.94, 1.94, 1.95, 1.96]}, "ligands'_bonds_to_metal_atoms_Å": ["acac: O120–Fe13 1.85, O126–Fe23 1.90"], "rise_from_its_starting_place_Å": 0.19, "bader_charges_e": {"Fe23": 2.06, "O120": -1.19, "O126": -1.18, "sum over the ligands": -0.35}, "moments_muB": {"cell": 0.0, "Fe23": -4.12, "O120": 0.2, "sizes on the other Fe": "4.10 to 4.19"}, "gap_eV": {"r²SCAN+rVV10": 1.18, "HSE06-D3(BJ)": 2.24}, "dipole_e_Å": 1.09}, {"state": "the surface with 2 acac on its Fe atom and 2 F fewer", "formula": "Fe₃₀C₁₀H₁₄O₄F₈₈", "other_starts_relaxed_by_dft_lie_higher_by_eV": [0.13, 0.22, 0.29], "bonded_neighbours_Å": {"Fe23": "O139 1.92, O125 2.20, F99 1.92, F94 1.93, F95 1.94, F96 1.95"}, "bonds_that_tie_it_to_the_surface_Å": {"Fe23": [1.92, 1.93, 1.94, 1.95]}, "ligands'_bonds_to_metal_atoms_Å": ["acac: O119–Fe30 1.91, O125–Fe23 2.20, O125–Fe29 1.99", "acac: O133–Fe28 1.88, O139–Fe23 1.92"], "rise_from_its_starting_place_Å": 0.33, "bader_charges_e": {"Fe23": 2.05, "O119": -1.22, "O125": -1.23, "O133": -1.19, "O139": -1.22, "sum over the ligands": -0.93}, "moments_muB": {"cell": 0.0, "Fe23": -4.14, "O133": 0.18, "sizes on the other Fe": "4.11 to 4.20"}, "gap_eV": {"r²SCAN+rVV10": 1.46, "HSE06-D3(BJ)": 2.54}, "band_edges_from_the_vacuum_eV": {"r²SCAN+rVV10": {"highest_filled": -6.2, "lowest_empty": -4.74}, "HSE06-D3(BJ)": {"highest_filled": -6.68, "lowest_empty": -4.14}}, "dipole_e_Å": 1.85, "positions_Å": "Fe23 5.44 10.26 15.29; Fe28 6.49 6.73 15.42; Fe29 1.86 9.16 15.20; Fe30 1.19 12.59 15.05; F94 7.14 11.07 14.85; F95 4.86 10.38 13.44; F96 6.08 8.49 14.78; F99 4.75 12.01 15.67; O119 2.07 12.11 16.68; C120 2.39 11.90 17.87; C121 1.99 12.92 18.88; C122 3.05 10.71 18.28; C123 3.42 9.63 17.50; C124 3.64 8.31 18.15; O125 3.53 9.65 16.18; H126 2.48 13.85 18.61; H127 2.25 12.63 19.90; H128 0.91 13.09 18.80; H129 3.11 10.55 19.35; H130 3.85 8.41 19.22; H131 4.43 7.75 17.65; H132 2.71 7.75 18.04; O133 6.46 7.24 17.22; C134 7.26 7.55 18.18; C135 8.06 6.43 18.76; C136 7.35 8.84 18.69; C137 6.68 9.97 18.17; C138 6.62 11.23 18.97; O139 6.07 9.93 17.07; H140 7.39 5.60 19.01; H141 8.62 6.73 19.64; H142 8.75 6.04 18.01; H143 7.95 8.99 19.58; H144 7.56 11.41 19.49; H145 5.82 11.11 19.72; H146 6.37 12.07 18.33"}, {"state": "Hacac", "formula": "C₅H₈O₂", "bonded_neighbours_Å": {"H1": "O8 1.03"}, "bader_charges_e": {"H1": 0.65, "O8": -1.2}}, {"state": "HF", "formula": "HF", "bonded_neighbours_Å": {"H1": "F2 0.92"}, "bader_charges_e": {"H1": 0.72, "F2": -0.72}}, {"state": "the surface without its Fe atom and 3 F", "formula": "Fe₂₉F₈₇", "other_starts_relaxed_by_dft_lie_higher_by_eV": [0.0, 0.13, 0.16, 0.16], "bonded_neighbours_Å": {"F93": "Fe22 1.80", "F97": "Fe26 1.75", "F92": "Fe13 1.75", "Fe26": "F97 1.75, F104 1.88, F95 1.89, F103 1.94, F96 1.98", "Fe28": "F94 1.75, F68 1.89, F101 1.91, F85 1.93, F106 1.97", "Fe27": "F110 1.76, F100 1.96, F75 1.97, F60 2.00, F111 2.03, F71 2.11", "F94": "Fe28 1.75", "Fe13": "F92 1.75, F109 1.89, F67 1.93, F69 1.94, F77 1.96"}, "moments_muB": {"cell": 5.0, "sizes on the other Fe": "4.14 to 4.19"}, "gap_eV": {"r²SCAN+rVV10": 1.49, "HSE06-D3(BJ)": 3.69}, "dipole_e_Å": 0.44, "positions_Å": "Fe13 -2.15 11.47 15.41; Fe26 4.67 13.78 15.15; Fe27 6.14 6.64 15.28; Fe28 1.92 9.15 15.30; F92 -3.23 11.82 16.74; F93 4.73 10.49 13.12; F94 2.22 9.64 16.95; F97 4.28 12.87 16.60"}, {"state": "FeF(acac)₂", "formula": "FeC₁₀H₁₄O₄F", "other_starts_relaxed_by_dft_lie_higher_by_eV": [0.0], "bonded_neighbours_Å": {"Fe1": "F2 1.79, O3 1.97, O17 1.97, O23 1.98, O9 1.98"}, "bader_charges_e": {"Fe1": 1.91, "F2": -0.68, "O3": -1.21, "O9": -1.21, "O17": -1.21, "O23": -1.21}, "moments_muB": {"molecule": 5.0, "Fe1": 4.09, "F2": 0.27, "O3": 0.13, "O9": 0.13}, "homo_lumo_gap_eV": {"r²SCAN+rVV10": 2.01, "HSE06-D3(BJ)": 3.74}, "positions_Å": "Fe1 10.01 10.52 10.71; F2 9.43 11.61 12.00; O3 9.48 11.34 9.00; C4 10.08 12.23 8.31; C5 9.27 12.85 7.22; C6 11.41 12.62 8.52; C7 12.22 12.05 9.51; C8 13.64 12.51 9.66; O9 11.85 11.14 10.31; H10 9.83 13.59 6.66; H11 8.38 13.31 7.65; H12 8.92 12.07 6.54; H13 11.82 13.39 7.88; H14 13.93 13.23 8.91; H15 14.30 11.64 9.62; H16 13.76 12.94 10.66; O17 10.91 9.02 11.62; C18 10.39 7.96 12.12; C19 11.29 7.17 13.01; C20 9.09 7.53 11.86; C21 8.22 8.20 11.00; C22 6.84 7.67 10.76; O23 8.51 9.28 10.38; H24 10.81 6.29 13.42; H25 11.63 7.81 13.83; H26 12.18 6.87 12.45; H27 8.75 6.62 12.33; H28 6.67 7.59 9.68; H29 6.11 8.39 11.14; H30 6.67 6.71 11.23"}, {"state": "FeF₃", "formula": "FeF₃", "other_starts_relaxed_by_dft_lie_higher_by_eV": [0.0], "bonded_neighbours_Å": {"Fe1": "F3 1.75, F4 1.75, F2 1.75"}, "bader_charges_e": {"Fe1": 1.92, "F4": -0.64}, "moments_muB": {"molecule": 5.0, "Fe1": 4.18, "F2": 0.27, "F3": 0.27, "F4": 0.27}}, {"state": "the surface without its Fe atom and 3 F, with its other metal atoms free to change sites", "formula": "Fe₂₉F₈₇", "other_starts_relaxed_by_dft_lie_higher_by_eV": [0.14, 0.26, 0.28, 0.29, 0.33, 0.39], "bonded_neighbours_Å": {"F93": "Fe28 1.97, Fe22 1.99", "Fe28": "F111 1.76, F85 1.95, F93 1.97, F94 2.02, F101 2.07, F108 2.11", "F94": "Fe27 1.92, Fe28 2.02", "F97": "Fe26 1.85, Fe29 2.14", "Fe26": "F104 1.85, F97 1.85, F96 1.92, F103 1.92, F95 1.93", "Fe27": "F110 1.91, F100 1.92, F94 1.92, F109 1.92, F75 1.97, F71 2.01", "Fe13": "F92 1.76, F66 1.95, F69 1.98, F67 2.00, F77 2.06, F68 2.13", "F92": "Fe13 1.76"}, "moments_muB": {"cell": 5.0, "sizes on the other Fe": "4.14 to 4.22"}, "gap_eV": {"r²SCAN+rVV10": 1.76, "HSE06-D3(BJ)": 3.96}, "dipole_e_Å": 0.37}, {"state": "Sn(acac)₂", "formula": "SnC₁₀H₁₄O₄", "bonded_neighbours_Å": {"Sn1": "O8 2.15, O22 2.15, O2 2.26, O16 2.26"}, "bader_charges_e": {"Sn1": 1.45, "O22": -1.25}}, {"state": "SnF(acac)", "formula": "SnC₅H₇O₂F", "bonded_neighbours_Å": {"Sn1": "F2 1.96, O9 2.13, O3 2.13"}, "bader_charges_e": {"Sn1": 1.44, "F2": -0.76, "O9": -1.25}}]}, "run_times": ["r²SCAN+rVV10 relaxation in our DFT code, with the learned potential PET-MAD choosing the steps, 22 runs (116 to 146 atoms): 211 to 1,255 s each on 16 vCPUs (AMD EPYC, Intel Xeon, Intel Xeon 6975P-C).", "r²SCAN+rVV10 single point in our DFT code, with a search for lower electronic states, 21 runs (116 to 146 atoms): 109 to 793 s each on 16 vCPUs (AMD EPYC, AMD EPYC 9755, Intel Xeon, Intel Xeon 6975P-C).", "search for low forms with the learned potential PET-MAD and D3(BJ), 7 runs (116 to 146 atoms): 1,897 to 5,457 s each on 16 vCPUs (AMD EPYC).", "search for low forms with the learned potential PET-MAD and D3(BJ) (120 atoms): 2,115 s on 32 vCPUs (AMD EPYC).", "rev-vdW-DF2 single point in our DFT code, with a search for lower electronic states, 5 runs (116 to 146 atoms): 68 to 245 s each on 16 vCPUs (AMD EPYC, AMD EPYC 9755, Intel Xeon).", "RPBE single point in our DFT code, with a search for lower electronic states, 5 runs (116 to 146 atoms): 71 to 264 s each on 16 vCPUs (AMD EPYC, AMD EPYC 9755, Intel Xeon).", "HSE06-D3(BJ) single point in our DFT code, with a search for lower electronic states, 2 runs (116 to 120 atoms): 20 to 29 s each on one H200.", "ωB97M-V single point in our DFT code, with a search for lower electronic states, 2 runs (116 to 120 atoms): 37 to 46 s each on one H200.", "anneals by molecular dynamics, and relaxations with a learned potential, and not DFT, 4 runs (116 to 146 atoms): 98 to 143 s each on one shared H100.", "HSE06-D3(BJ) single point in our DFT code, with a search for lower electronic states, 3 runs (116 to 146 atoms): 18 to 28 s each on one H100.", "ωB97M-V single point in our DFT code, with a search for lower electronic states, 2 runs (116 to 146 atoms): 36 to 48 s each on one H100.", "search for a molecule's low forms with the learned potential OrbMol-v2, 6 runs (2 to 30 atoms): 16 to 932 s each on 8 vCPUs (AMD EPYC).", "r²SCAN+rVV10 relaxation of a molecule in our DFT code, with the learned potential OrbMol-v2 choosing the steps, 8 runs (2 to 30 atoms): 12 to 1,286 s each on 16 vCPUs (AMD EPYC, Intel Xeon).", "r²SCAN+rVV10 single point of a molecule in our DFT code, with a search for lower electronic states, 5 runs (2 to 16 atoms): 32 to 60 s each on 8 vCPUs (AMD EPYC).", "rev-vdW-DF2 single point of a molecule in our DFT code, with a search for lower electronic states, 4 runs (2 to 16 atoms): 18 to 34 s each on 8 vCPUs (AMD EPYC).", "RPBE single point of a molecule in our DFT code, with a search for lower electronic states, 4 runs (2 to 16 atoms): 9 to 20 s each on 8 vCPUs (AMD EPYC).", "HSE06-D3(BJ) single point of a molecule in our DFT code, with a search for lower electronic states, 4 runs (4 to 29 atoms): 13 to 19 s each on one H200.", "ωB97M-V single point of a molecule in our DFT code, with a search for lower electronic states, 4 runs (4 to 29 atoms): 18 to 29 s each on one H200.", "HSE06-D3(BJ) single point of a molecule in our DFT code, with a search for lower electronic states (2 atoms): 19 s on 8 vCPUs (AMD EPYC).", "ωB97M-V single point of a molecule in our DFT code, with a search for lower electronic states (2 atoms): 66 s on 8 vCPUs (AMD EPYC).", "r²SCAN+rVV10 single point of a molecule in our DFT code, with a search for lower electronic states, 3 runs (29 to 30 atoms): 47 to 384 s each on 16 vCPUs (AMD EPYC, Intel Xeon).", "rev-vdW-DF2 single point of a molecule in our DFT code, with a search for lower electronic states, 2 runs (29 to 30 atoms): 32 to 109 s each on 16 vCPUs (AMD EPYC).", "RPBE single point of a molecule in our DFT code, with a search for lower electronic states, 2 runs (29 to 30 atoms): 17 to 90 s each on 16 vCPUs (AMD EPYC, Intel Xeon).", "HSE06-D3(BJ) single point of a molecule in our DFT code, with a search for lower electronic states (30 atoms): 19 s on one H100.", "ωB97M-V single point of a molecule in our DFT code, with a search for lower electronic states (30 atoms): 31 s on one H100.", "r²SCAN+rVV10 single point of the bulk crystal in our DFT code, with a search for lower electronic states (8 atoms): 15 s on 16 vCPUs (AMD EPYC).", "rev-vdW-DF2 single point of the bulk crystal in our DFT code, with a search for lower electronic states (8 atoms): 7 s on 16 vCPUs (AMD EPYC).", "RPBE single point of the bulk crystal in our DFT code, with a search for lower electronic states (8 atoms): 6 s on 16 vCPUs (AMD EPYC).", "HSE06-D3(BJ) single point of the bulk crystal in our DFT code, with a search for lower electronic states (8 atoms): 17 s on one H200.", "ωB97M-V single point of the bulk crystal in our DFT code, with a search for lower electronic states (8 atoms): 22 s on one H200."]}